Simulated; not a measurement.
{"fragment": "PF", "formula": "PF", "face": "NiAl(100)", "about": "Part of a network of reactions for the thermal atomic layer deposition of NiAl on itself. The slab was cut from the crystal at rev-vdW-DF2's lattice (a = 2.881 Å), and is 8.6 Å thick, with its lowest 57% of atoms held and Al outermost. In rev-vdW-DF2 its surface energy is 26% above that of the lowest face that was tried, (110), at chemical potentials midway between those of the film's equilibria with its two neighbouring solids. In rev-vdW-DF2's tests of this slab with Cl, CO and an adatom, a finer k-mesh than the energies' moved an energy of adsorption by up to 0.02 eV (1.4%), a wider cell (where the site was the same) by 0.007 eV (0.4%), and more held layers by 0.03 eV (1.9%), where the percentages are of those energies' mean size.", "method": "Plane-wave PAW DFT. rev-vdW-DF2 made the structures and vibrations, from starts that learned potentials proposed, and r²SCAN+rVV10, optB88-vdW and RPBE are single points on those structures. optB88-vdW is close kin to rev-vdW-DF2, so their agreement shows little, and RPBE has no dispersion, so it binds large fragments too weakly. A star marks what is adsorbed. Each fragment is alone in its cell on a clean face, where a film that grows is crowded and rough. Energies are electronic, with no zero-point energy unless they say so. The slab is Al48Ni36, with its lowest 48 atoms held, in a cell of 1.00 nm² by 27.5 Å, with a dipole correction. Its k-mesh is 2×2 shifted for structures and 3×3 shifted for energies, which are extrapolated from a Gaussian smearing of 0.2 eV. Each energy had a search for lower electronic states. rev-vdW-DF2's also tested for a magnet, and the other methods have spin only where it found one. Free molecules and solids were relaxed in rev-vdW-DF2 too, in cells and meshes of their own, and each method has one cutoff for them and the slab. Atoms count as bonded within 1.22 times the sum of their covalent radii plus 0.1 Å, and hollows of different stacking aren't told apart. Wavenumbers are with the slab held still, so by the reduced mass the stretch of a bond to one of its atoms is too low, by up to about half where that atom is much the lighter.", "search": "The learned potential PET-MAD relaxed 40 starts, which were made by docking it at random sites. It then tried 16 changes to the lowest. Another learned potential relaxed 48 more starts. DFT relaxed 2 of the proposed structures.", "known_errors": ["Against 9 binding energies of H, O and small molecules on Ru, Rh and Ir, derived from measurements, the mean absolute error was 0.33 eV (29% of the mean size) in rev-vdW-DF2, 0.49 (43%) in r²SCAN+rVV10, 0.33 (29%) in optB88-vdW and 0.29 (25%) in RPBE. In rev-vdW-DF2, all of them were too strong. RPBE's error is mostly that of NH₃ and two alkanes, which it binds too weakly or not at all. In rev-vdW-DF2, 7 differences between them of over 0.2 eV (0.61 on average) were 25% off, and 100% had the right sign. So rev-vdW-DF2 missed our pass mark (0.2 eV and 25%, with differences under 50% off and 85% right in sign). Trends between faces are barely tested. No measured case had a halogen, a precursor or a large ligand, or was on Mo or a compound.", "A random 75 early fragments were searched again, about three times as hard and from another seed. In rev-vdW-DF2 that found a state over 0.1 eV lower (3% of a mean formation energy) in 6 of them, by at most 0.8 eV. The larger ones among them had had about 50 to 65 starts on PET-MAD, where later ones have 112."], "first_starts_that_became_something_else_on_PET-MAD": {"F* + P*": 26}, "formation_energy_eV": {"reaction": "HF(g) + PH3(g) → PF* + 2 H2(g)", "rev-vdW-DF2": -2.27, "r²SCAN+rVV10": -2.45, "optB88-vdW": -2.29, "RPBE": -1.83, "range": "0.62 eV, 28% of their mean size (0.18 eV without RPBE)", "signs": "agree"}, "in_rev-vdW-DF2": {"bonded": "P to 4 Al", "bonds_to_the_slab_Å": {"P2–Al(s)": [2.48, 2.48, 2.48, 2.48]}, "own_bonds_Å": {"F1–P2": 1.65}, "bader_charge_e": -1.69, "bader_charges_e": {"F1": -0.8, "P2": -0.89}, "work_function_eV": {"clean": 4.22, "with_it": 4.6}, "largest_move_of_a_slab_atom_Å": 0.21, "wavenumbers_cm-1": "86 87 198 263 264 678", "structure_Å": "F1 0.00 0.00 3.09; P2 0.00 0.00 1.44; Al(s) -0.39 1.95 -0.04; Al(s) 1.95 0.39 -0.04; Al(s) -1.95 -0.39 -0.04; Al(s) 0.39 -1.95 -0.04"}, "doubts": ["Some of these results are doubtful; see the notes after them."], "notes_on_the_results": {"doubts": ["In DFT 1 of its 2 starts didn't stay whole, and the lowest of those became F* + P*, so this minimum may be a high and short-lived one, whose energy is no guide to how strongly the face binds it."]}, "run_times": ["a search for a fragment's poses with the learned potential PET-MAD (86 atoms): 203 s on 16 vCPUs (Intel Xeon).", "relaxations with a learned potential, and not DFT (86 atoms): 3 s on one shared H100.", "rev-vdW-DF2 relaxation of a slab, 3 runs (84 to 86 atoms): 53 to 590 s each on 16 vCPUs (Intel Xeon).", "rev-vdW-DF2 single point on a slab, with a search for lower electronic states, 3 runs (84 to 86 atoms): 37 to 365 s each on 16 vCPUs (AMD EPYC, Intel Xeon).", "r²SCAN+rVV10 single point on a slab, with a search for lower electronic states, 2 runs (84 to 86 atoms): 130 to 167 s each on 16 vCPUs (AMD EPYC, Intel Xeon).", "optB88-vdW single point on a slab, with a search for lower electronic states, 2 runs (84 to 86 atoms): 57 to 73 s each on 16 vCPUs (Intel Xeon).", "RPBE single point on a slab, with a search for lower electronic states, 2 runs (84 to 86 atoms): 44 to 56 s each on 16 vCPUs (Intel Xeon).", "rev-vdW-DF2 force constants of an adsorbate by finite differences in the DFT code (86 atoms): 203 s on 16 vCPUs (AMD EPYC)."]}